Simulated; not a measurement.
{"formula": "Mg15V", "space_group": "P-6m2", "property": "altermagnetism and spin splitting", "method": {"name": "r²SCAN", "program": "dft", "known_error": "Its classing of a given order agreed with a second analysis for all 137 antiferromagnets in our tests, so it is as sure as the calculated order and structure."}, "notes": ["These values belong to the calculated collinear order, which may well not be the real one, and another order would have others.", "The remaining notes are on the crystal's structure and ground state.", "r²SCAN can give a metal moments that are too large, or that the real one lacks, and can choose the wrong order."], "caution": "The crystal's structure or ground state is in some doubt; see the notes after the results.", "values": {"is_altermagnet": false, "largest_spin_moment_within_a_sphere_μB": 3.08}, "structure": {"cell": {"a": 6.329, "c": 10.149}, "sites": [["Mg", "1a", 0, 0, 0], ["Mg", "2h", "1/3", "2/3", 0.2485], ["Mg", "3j", 0.5008, 0.4992, 0], ["Mg", "3k", 0.4998, 0.5002, 0.5], ["Mg", "6n", 0.8361, 0.1639, 0.2554], ["V", "1b", 0, 0, 0.5]], "relaxed_in": "r²SCAN", "starting_structure": "a calculated one from the Alexandria database"}, "ground_state": {"method": "r²SCAN", "program": "dft", "energy_above_hull_meV_per_atom": 42, "magnetic_order": "antiferromagnetic"}, "notes_on_the_results": {"notes": ["In the calculated order, spins are opposed in 2/3 of the V–V pairs at 6.33 Å. The real crystal's pattern can be another.", "It isn't an altermagnet, since a translation takes one spin's atoms to the other's, which makes the two spins' bands the same at every k-point. None of the orders that were searched is one.", "The remaining notes are on the crystal's structure and ground state.", "A non-collinear magnetic order, of which none was calculated, is likely to be lower.", "In its magnetic order, a distortion shifts atoms by up to 0.01 Å, which is averaged out in the structure that is given."]}}